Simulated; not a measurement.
{"material": "amorphous Si₀.₉Zr₀.₁O₂ on 4H-SiC", "family": "amorphous insulators on GaN and silicon carbide", "design": {"channel": "4H-SiC", "host": "Si", "guest": "Zr", "share": 0.1, "nitrogen": 0}, "what": "one periodic stack of amorphous Si₀.₉Zr₀.₁O₂ and 4H-SiC(0001), with two interfaces", "formula": "Zr4C120H24O84Si152", "method": "Quenched from the melt with the learned potential PET-MAD, and partly relaxed in r²SCAN with the channel's inner planes held. The barriers use this stack's line-up, HSE06 edges for the channel, and dielectric-dependent PBE0 edges for the vibrating glass. The channel is two mirrored halves, whose backs are capped with hydrogen and face each other across a gap.", "check_against_measurements": {"summary": "Barriers for holes were compared with 18 photoemission values from three groups, mostly of simple oxides on GaN. A change of insulator within one group's values was 0.63 eV off, against 1.03 eV for predicting no change, but among the metal oxides alone it was hardly better than predicting no change. Barriers for electrons failed the same check (1.6 eV off, no better than no change), and oxynitrides, the interface's own dipole and the other properties are unchecked.", "properties": {"barrier for holes": {"bar": "missed, with an error in a change of 0.63 eV, where 0.5 was allowed and predicting no change gives 1.03", "least_change_taken_as_resolved": "0.65 eV"}}, "failed": {"barrier for electrons": "an error in a change of 1.63 eV, against a bar of 0.50 and 1.60 for predicting no change"}}, "known_limit": "Against 12 measured cases on GaN and SiC, ten of this method's conduction edges were within about 0.8 eV, as often high as low. MgO's was about 3 eV too low, and that of an oxide of Al and Ti 1.5 eV too high. So a change in the barrier for electrons between insulators was no better than predicting none.", "caveats": ["By our own rule, a cell is partly crystallised if its cations' strongest Bragg peak is over half a perfect crystal's. Glassy ones have 0.15 to 0.4 of it, and some lie between.", "The hybrid's gaps of these glasses can miss those of real films by about 2 eV either way. Silica's is 9.9 eV against a measured 8.9 (Afanas'ev and Stesmans, 2000), and MgO's barriers on GaN are 2.3 eV for holes and 0.1 for electrons, against a measured 1.2 and 2.8 (Supardan and colleagues, 2019)."], "against_photoemission": "This very pair wasn't compared. In the check's SiO₂ on 4H-SiC, the insulator's conduction edge over the channel's valence edge is 0.13 eV above one group's measured value, and the barrier for holes is 0.88 eV above one group's measured value. This design may miss by another amount.", "quench_ps": 13.8, "partly_crystallised": false, "strongest_bragg_peak_of_the_cations": 0.241, "barriers_ev": {"electrons": 2.696, "holes": 3.558}, "r2scan_gap_at_one_k_point_ev": 1.495, "largest_force_left_ev_angstrom": 0.041, "structure_from_learned_potential": {"lattice_angstrom": [[9.228, 5.328, 0.0], [-9.228, 5.328, 0.0], [0.0, 0.0, 47.627]], "sites_fractional": [["Si", 0.0033, 0.5108, 0.5765], ["Si", 0.1718, 0.8392, 0.5761], ["Si", 0.999, 0.0014, 0.5734], ["Si", 0.163, 0.3344, 0.5766], ["Si", 0.3378, 0.6695, 0.5753], ["Si", 0.3301, 0.1621, 0.5768], ["Si", 0.5015, 0.4989, 0.5759], ["Si", 0.6657, 0.8351, 0.5725], ["Si", 0.5073, 0.0086, 0.5767], ["Si", 0.6687, 0.3342, 0.5767], ["Si", 0.8337, 0.6706, 0.5749], ["Si", 0.8367, 0.1717, 0.5762], ["C", 0.1708, 0.6719, 0.5628], ["C", 0.3368, 0.0024, 0.5623], ["C", 0.1669, 0.1692, 0.563], ["C", 0.3332, 0.4989, 0.5632], ["C", 0.5006, 0.8376, 0.5622], ["C", 0.4985, 0.3306, 0.5634], ["C", 0.6657, 0.6662, 0.5613], ["C", 0.8341, 0.0044, 0.5611], ["C", 0.6722, 0.1713, 0.5622], ["C", 0.8341, 0.5039, 0.5632], ["C", 0.0027, 0.8352, 0.5618], ["C", 0.0012, 0.3403, 0.563], ["Si", 0.1674, 0.6677, 0.5229], ["Si", 0.3341, 0.0006, 0.5229], ["Si", 0.1671, 0.1674, 0.5228], ["Si", 0.333, 0.4994, 0.523], ["Si", 0.4997, 0.8344, 0.5225], ["Si", 0.4994, 0.3322, 0.5232], ["Si", 0.6663, 0.6659, 0.5221], ["Si", 0.8334, 0.0013, 0.522], ["Si", 0.6677, 0.1674, 0.5229], ["Si", 0.8333, 0.5004, 0.523], ["Si", 0.0007, 0.8334, 0.5224], ["Si", 0.9999, 0.3348, 0.523], ["C", 0.1667, 0.5, 0.5094], ["C", 0.3333, 0.8333, 0.5094], ["C", 0.1667, 1.0, 0.5094], ["C", 0.3333, 0.3333, 0.5094], ["C", 0.5, 0.6667, 0.5094], ["C", 0.5, 0.1667, 0.5094], ["C", 0.6667, 0.5, 0.5094], ["C", 0.8333, 0.8333, 0.5094], ["C", 0.6667, 1.0, 0.5094], ["C", 0.8333, 0.3333, 0.5094], ["C", 0.0, 0.6667, 0.5094], ["C", 0.0, 0.1667, 0.5094], ["Si", 0.1667, 0.5, 0.4697], ["Si", 0.3333, 0.8333, 0.4697], ["Si", 0.1667, 1.0, 0.4697], ["Si", 0.3333, 0.3333, 0.4697], ["Si", 0.5, 0.6667, 0.4697], ["Si", 0.5, 0.1667, 0.4697], ["Si", 0.6667, 0.5, 0.4697], ["Si", 0.8333, 0.8333, 0.4697], ["Si", 0.6667, 1.0, 0.4697], ["Si", 0.8333, 0.3333, 0.4697], ["Si", 0.0, 0.6667, 0.4697], ["Si", 0.0, 0.1667, 0.4697], ["C", 0.1667, 0.6667, 0.4564], ["C", 0.3333, 0.0, 0.4564], ["C", 0.1667, 0.1667, 0.4564], ["C", 0.3333, 0.5, 0.4564], ["C", 0.5, 0.8333, 0.4564], ["C", 0.5, 0.3333, 0.4564], ["C", 0.6667, 0.6667, 0.4564], ["C", 0.8333, 0.0, 0.4564], ["C", 0.6667, 0.1667, 0.4564], ["C", 0.8333, 0.5, 0.4564], ["C", 0.0, 0.8333, 0.4564], ["C", 0.0, 0.3333, 0.4564], ["Si", 0.1667, 0.6667, 0.4168], ["Si", 0.3333, 0.0, 0.4168], ["Si", 0.1667, 0.1667, 0.4168], ["Si", 0.3333, 0.5, 0.4168], ["Si", 0.5, 0.8333, 0.4168], ["Si", 0.5, 0.3333, 0.4168], ["Si", 0.6667, 0.6667, 0.4168], ["Si", 0.8333, 0.0, 0.4168], ["Si", 0.6667, 0.1667, 0.4168], ["Si", 0.8333, 0.5, 0.4168], ["Si", 0.0, 0.8333, 0.4168], ["Si", 0.0, 0.3333, 0.4168], ["C", 1.0, 0.5, 0.4037], ["C", 0.1667, 0.8333, 0.4037], ["C", 0.0, 0.0, 0.4037], ["C", 0.1667, 0.3333, 0.4037], ["C", 0.3333, 0.6667, 0.4037], ["C", 0.3333, 0.1667, 0.4037], ["C", 0.5, 0.5, 0.4037], ["C", 0.6667, 0.8333, 0.4037], ["C", 0.5, 1.0, 0.4037], ["C", 0.6667, 0.3333, 0.4037], ["C", 0.8333, 0.6667, 0.4037], ["C", 0.8333, 0.1667, 0.4037], ["Si", 1.0, 0.5, 0.3639], ["Si", 0.1667, 0.8333, 0.3639], ["Si", 0.0, 0.0, 0.3639], ["Si", 0.1667, 0.3333, 0.3639], ["Si", 0.3333, 0.6667, 0.3639], ["Si", 0.3333, 0.1667, 0.3639], ["Si", 0.5, 0.5, 0.3639], ["Si", 0.6667, 0.8333, 0.3639], ["Si", 0.5, 1.0, 0.3639], ["Si", 0.6667, 0.3333, 0.3639], ["Si", 0.8333, 0.6667, 0.3639], ["Si", 0.8333, 0.1667, 0.3639], ["C", 0.1667, 0.6667, 0.3507], ["C", 0.3333, 0.0, 0.3507], ["C", 0.1667, 0.1667, 0.3507], ["C", 0.3333, 0.5, 0.3507], ["C", 0.5, 0.8333, 0.3507], ["C", 0.5, 0.3333, 0.3507], ["C", 0.6667, 0.6667, 0.3507], ["C", 0.8333, 0.0, 0.3507], ["C", 0.6667, 0.1667, 0.3507], ["C", 0.8333, 0.5, 0.3507], ["C", 0.0, 0.8333, 0.3507], ["C", 0.0, 0.3333, 0.3507], ["H", 0.1667, 0.6667, 0.3282], ["H", 0.3333, 0.0, 0.3282], ["H", 0.1667, 0.1667, 0.3282], ["H", 0.3333, 0.5, 0.3282], ["H", 0.5, 0.8333, 0.3282], ["H", 0.5, 0.3333, 0.3282], ["H", 0.6667, 0.6667, 0.3282], ["H", 0.8333, 0.0, 0.3282], ["H", 0.6667, 0.1667, 0.3282], ["H", 0.8333, 0.5, 0.3282], ["H", 0.0, 0.8333, 0.3282], ["H", 0.0, 0.3333, 0.3282], ["Si", 0.9985, 0.5019, 0.0015], ["Si", 0.1607, 0.8365, 0.9985], ["Si", 0.0054, 0.005, 0.0017], ["Si", 0.1714, 0.3349, 0.9998], ["Si", 0.332, 0.6687, 0.9993], ["Si", 0.3352, 0.1702, 0.002], ["Si", 0.499, 0.4997, 0.9999], ["Si", 0.6754, 0.8383, 0.9978], ["Si", 0.4999, 0.0026, 0.9991], ["Si", 0.6684, 0.3361, 0.0011], ["Si", 0.8312, 0.6632, 0.0021], ["Si", 0.8367, 0.1726, 0.9991], ["C", 0.167, 0.6716, 0.0122], ["C", 0.3318, 0.9994, 0.0124], ["C", 0.1692, 0.1704, 0.0148], ["C", 0.3343, 0.5038, 0.013], ["C", 0.5035, 0.8354, 0.0109], ["C", 0.5028, 0.3363, 0.0141], ["C", 0.6655, 0.6683, 0.0123], ["C", 0.8361, 0.005, 0.0124], ["C", 0.6672, 0.1676, 0.0125], ["C", 0.8331, 0.4993, 0.0156], ["C", 0.9975, 0.8335, 0.0138], ["C", 0.0041, 0.3362, 0.0125], ["Si", 0.1668, 0.668, 0.0526], ["Si", 0.3328, 0.9994, 0.0526], ["Si", 0.167, 0.1676, 0.0536], ["Si", 0.3334, 0.5007, 0.0527], ["Si", 0.501, 0.8336, 0.052], ["Si", 0.5008, 0.3342, 0.0533], ["Si", 0.6659, 0.667, 0.0526], ["Si", 0.8334, 0.0008, 0.0526], ["Si", 0.6666, 0.1666, 0.0526], ["Si", 0.8331, 0.4997, 0.054], ["Si", 1.0, 0.8332, 0.0532], ["Si", 0.0008, 0.3335, 0.0527], ["C", 0.1667, 0.5, 0.066], ["C", 0.3333, 0.8333, 0.066], ["C", 0.1667, 1.0, 0.066], ["C", 0.3333, 0.3333, 0.066], ["C", 0.5, 0.6667, 0.066], ["C", 0.5, 0.1667, 0.066], ["C", 0.6667, 0.5, 0.066], ["C", 0.8333, 0.8333, 0.066], ["C", 0.6667, 1.0, 0.066], ["C", 0.8333, 0.3333, 0.066], ["C", 0.0, 0.6667, 0.066], ["C", 0.0, 0.1667, 0.066], ["Si", 0.1667, 0.5, 0.1057], ["Si", 0.3333, 0.8333, 0.1057], ["Si", 0.1667, 1.0, 0.1057], ["Si", 0.3333, 0.3333, 0.1057], ["Si", 0.5, 0.6667, 0.1057], ["Si", 0.5, 0.1667, 0.1057], ["Si", 0.6667, 0.5, 0.1057], ["Si", 0.8333, 0.8333, 0.1057], ["Si", 0.6667, 1.0, 0.1057], ["Si", 0.8333, 0.3333, 0.1057], ["Si", 0.0, 0.6667, 0.1057], ["Si", 0.0, 0.1667, 0.1057], ["C", 0.1667, 0.6667, 0.119], ["C", 0.3333, 0.0, 0.119], ["C", 0.1667, 0.1667, 0.119], ["C", 0.3333, 0.5, 0.119], ["C", 0.5, 0.8333, 0.119], ["C", 0.5, 0.3333, 0.119], ["C", 0.6667, 0.6667, 0.119], ["C", 0.8333, 0.0, 0.119], ["C", 0.6667, 0.1667, 0.119], ["C", 0.8333, 0.5, 0.119], ["C", 0.0, 0.8333, 0.119], ["C", 0.0, 0.3333, 0.119], ["Si", 0.1667, 0.6667, 0.1586], ["Si", 0.3333, 0.0, 0.1586], ["Si", 0.1667, 0.1667, 0.1586], ["Si", 0.3333, 0.5, 0.1586], ["Si", 0.5, 0.8333, 0.1586], ["Si", 0.5, 0.3333, 0.1586], ["Si", 0.6667, 0.6667, 0.1586], ["Si", 0.8333, 0.0, 0.1586], ["Si", 0.6667, 0.1667, 0.1586], ["Si", 0.8333, 0.5, 0.1586], ["Si", 0.0, 0.8333, 0.1586], ["Si", 0.0, 0.3333, 0.1586], ["C", 1.0, 0.5, 0.1717], ["C", 0.1667, 0.8333, 0.1717], ["C", 0.0, 0.0, 0.1717], ["C", 0.1667, 0.3333, 0.1717], ["C", 0.3333, 0.6667, 0.1717], ["C", 0.3333, 0.1667, 0.1717], ["C", 0.5, 0.5, 0.1717], ["C", 0.6667, 0.8333, 0.1717], ["C", 0.5, 1.0, 0.1717], ["C", 0.6667, 0.3333, 0.1717], ["C", 0.8333, 0.6667, 0.1717], ["C", 0.8333, 0.1667, 0.1717], ["Si", 1.0, 0.5, 0.2115], ["Si", 0.1667, 0.8333, 0.2115], ["Si", 0.0, 0.0, 0.2115], ["Si", 0.1667, 0.3333, 0.2115], ["Si", 0.3333, 0.6667, 0.2115], ["Si", 0.3333, 0.1667, 0.2115], ["Si", 0.5, 0.5, 0.2115], ["Si", 0.6667, 0.8333, 0.2115], ["Si", 0.5, 1.0, 0.2115], ["Si", 0.6667, 0.3333, 0.2115], ["Si", 0.8333, 0.6667, 0.2115], ["Si", 0.8333, 0.1667, 0.2115], ["C", 0.1667, 0.6667, 0.2247], ["C", 0.3333, 0.0, 0.2247], ["C", 0.1667, 0.1667, 0.2247], ["C", 0.3333, 0.5, 0.2247], ["C", 0.5, 0.8333, 0.2247], ["C", 0.5, 0.3333, 0.2247], ["C", 0.6667, 0.6667, 0.2247], ["C", 0.8333, 0.0, 0.2247], ["C", 0.6667, 0.1667, 0.2247], ["C", 0.8333, 0.5, 0.2247], ["C", 0.0, 0.8333, 0.2247], ["C", 0.0, 0.3333, 0.2247], ["H", 0.1667, 0.6667, 0.2472], ["H", 0.3333, 0.0, 0.2472], ["H", 0.1667, 0.1667, 0.2472], ["H", 0.3333, 0.5, 0.2472], ["H", 0.5, 0.8333, 0.2472], ["H", 0.5, 0.3333, 0.2472], ["H", 0.6667, 0.6667, 0.2472], ["H", 0.8333, 0.0, 0.2472], ["H", 0.6667, 0.1667, 0.2472], ["H", 0.8333, 0.5, 0.2472], ["H", 0.0, 0.8333, 0.2472], ["H", 0.0, 0.3333, 0.2472], ["O", 0.8535, 0.0075, 0.7851], ["Si", 0.4856, 0.4656, 0.6435], ["Si", 0.5397, 0.7911, 0.8349], ["O", 0.1654, 0.1324, 0.7851], ["Si", 0.2424, 0.9893, 0.6328], ["O", 0.525, 0.0311, 0.61], ["O", 0.3472, 0.6315, 0.7368], ["O", 0.3819, 0.6079, 0.9126], ["O", 0.6649, 0.7985, 0.9101], ["O", 0.3813, 0.9512, 0.7407], ["O", 0.1391, 0.3224, 0.611], ["Si", 0.9275, 0.6175, 0.6965], ["O", 0.7135, 0.8817, 0.8321], ["O", 0.89, 0.1556, 0.8313], ["Zr", 0.9858, 0.9956, 0.6781], ["Si", 0.3119, 0.1454, 0.9036], ["Si", 0.903, 0.2952, 0.8157], ["O", 0.6168, 0.6049, 0.6603], ["O", 0.844, 0.1896, 0.9652], ["Zr", 0.9543, 0.9639, 0.7557], ["O", 0.796, 0.4434, 0.7725], ["O", 0.4781, 0.475, 0.9656], ["O", 0.6288, 0.1537, 0.7667], ["O", 0.9439, 0.3252, 0.9148], ["O", 0.5568, 0.568, 0.7221], ["Si", 0.7166, 0.2913, 0.7043], ["O", 0.2122, 0.6444, 0.654], ["O", 0.3193, 0.6682, 0.9647], ["O", 0.9054, 0.8226, 0.931], ["O", 0.5011, 0.7758, 0.6559], ["O", 0.1772, 0.8524, 0.6107], ["Zr", 0.2442, 0.742, 0.7428], ["O", 0.8593, 0.7275, 0.6999], ["Si", 0.3219, 0.2677, 0.775], ["O", 0.0471, 0.4353, 0.8278], ["O", 0.6811, 0.8337, 0.6067], ["O", 0.8245, 0.2844, 0.7287], ["O", 0.4909, 0.6233, 0.8282], ["O", 0.5186, 0.607, 0.7749], ["O", 0.7833, 0.4652, 0.7029], ["Si", 0.5075, 0.0276, 0.9312], ["O", 0.4326, 0.106, 0.9176], ["Zr", 0.5615, 0.1866, 0.6416], ["Si", 0.9817, 0.4896, 0.9065], ["Si", 0.4902, 0.122, 0.7469], ["O", 0.7777, 0.7841, 0.7468], ["O", 0.3907, 0.3646, 0.8028], ["O", 0.2271, 0.7351, 0.7837], ["O", 0.0264, 0.0126, 0.968], ["Si", 0.3383, 0.3262, 0.9526], ["O", 0.312, 0.1541, 0.8715], ["O", 0.1959, 0.7148, 0.8402], ["O", 0.0133, 0.5442, 0.6104], ["Si", 0.8275, 0.8415, 0.6183], ["O", 0.0404, 0.8674, 0.7777], ["O", 0.3412, 0.2982, 0.9202], ["O", 0.9293, 0.6006, 0.8222], ["Si", 0.3523, 0.6431, 0.6421], ["O", 0.3492, 0.4928, 0.6505], ["O", 0.6729, 0.1045, 0.921], ["O", 0.8018, 0.864, 0.6514], ["O", 0.9115, 0.2841, 0.7816], ["Si", 0.8312, 0.5007, 0.9546], ["O", 0.6991, 0.2195, 0.6739], ["Si", 0.5089, 0.761, 0.8998], ["Si", 0.4319, 0.5458, 0.7453], ["O", 0.9916, 0.3824, 0.6506], ["O", 0.4865, 0.3245, 0.6533], ["O", 0.8543, 0.5097, 0.9213], ["O", 0.6882, 0.3546, 0.9665], ["O", 0.4998, 0.7938, 0.868], ["O", 0.3165, 0.3727, 0.7506], ["O", 0.6718, 0.3317, 0.6103], ["Si", 0.785, 0.4755, 0.806], ["O", 0.3718, 0.017, 0.6532], ["O", 0.1144, 0.9634, 0.6549], ["O", 0.1397, 0.8451, 0.9639], ["O", 0.3519, 0.6689, 0.609], ["O", 0.4958, 0.0057, 0.9648], ["O", 0.8335, 0.698, 0.6094], ["Si", 0.044, 0.5498, 0.6439], ["O", 0.6656, 0.5242, 0.8105], ["O", 0.3082, 0.1343, 0.6112], ["O", 0.4313, 0.8465, 0.92], ["O", 0.0007, 0.1563, 0.6568], ["Si", 0.0392, 0.5708, 0.8414], ["O", 0.7017, 0.8478, 0.9635], ["Si", 0.8404, 0.1742, 0.9311], ["O", 0.9872, 0.5269, 0.8739], ["Si", 0.1209, 0.9787, 0.8036], ["O", 0.5553, 0.2136, 0.7183], ["O", 0.4081, 0.1911, 0.7637], ["O", 0.6863, 0.8218, 0.6975], ["Si", 0.2973, 0.6695, 0.9316], ["O", 0.0649, 0.67, 0.7178], ["Si", 0.7148, 0.7112, 0.7174], ["Si", 0.5195, 0.5316, 0.8044], ["O", 0.1379, 0.6104, 0.9202], ["O", 0.975, 0.5018, 0.9676], ["O", 0.8224, 0.6356, 0.9683], ["Si", 0.637, 0.7624, 0.6657], ["O", 0.8562, 0.1783, 0.6109], ["O", 0.4518, 0.8571, 0.8183], ["O", 0.0015, 0.974, 0.826], ["O", 0.1663, 0.0171, 0.9198], ["Si", 0.9974, 0.2578, 0.6321], ["Si", 0.7911, 0.8793, 0.9334], ["Si", 0.0667, 0.924, 0.9447], ["O", 0.0283, 0.047, 0.7177], ["Si", 0.2834, 0.8188, 0.8136], ["O", 0.2519, 0.9555, 0.8146], ["Si", 0.8664, 0.0032, 0.8187], ["Si", 0.7914, 0.2922, 0.7618], ["O", 0.3379, 0.1878, 0.9682], ["O", 0.1963, 0.3334, 0.9655], ["O", 0.7673, 0.3267, 0.8212], ["O", 0.9749, 0.9834, 0.6079], ["O", 0.5094, 0.498, 0.6098], ["O", 0.8795, 0.0497, 0.9248], ["O", 0.9658, 0.6144, 0.6636]]}, "structure_after_r2scan": {"lattice_angstrom": [[9.228, 5.328, 0.0], [-9.228, 5.328, 0.0], [0.0, 0.0, 47.627]], "sites_fractional": [["Si", 0.0015, 0.5068, 0.5764], ["Si", 0.17, 0.8354, 0.5756], ["Si", 0.9966, 0.9976, 0.5735], ["Si", 0.1612, 0.3308, 0.5762], ["Si", 0.336, 0.6661, 0.5752], ["Si", 0.3277, 0.1585, 0.5763], ["Si", 0.4993, 0.4954, 0.5756], ["Si", 0.6639, 0.832, 0.5727], ["Si", 0.5052, 0.0049, 0.5763], ["Si", 0.6668, 0.331, 0.5766], ["Si", 0.832, 0.6676, 0.5748], ["Si", 0.8349, 0.1679, 0.5758], ["C", 0.1692, 0.6683, 0.5628], ["C", 0.3351, 0.9994, 0.5621], ["C", 0.1647, 0.1658, 0.563], ["C", 0.3315, 0.4962, 0.5631], ["C", 0.499, 0.8343, 0.5622], ["C", 0.4968, 0.3277, 0.5633], ["C", 0.6639, 0.6634, 0.5614], ["C", 0.8322, 0.001, 0.5611], ["C", 0.6706, 0.1684, 0.5621], ["C", 0.8327, 0.5011, 0.5633], ["C", 0.0013, 0.8325, 0.5618], ["C", 0.9995, 0.3373, 0.5629], ["Si", 0.1672, 0.6671, 0.5229], ["Si", 0.334, 0.0, 0.5227], ["Si", 0.1666, 0.1667, 0.5228], ["Si", 0.3326, 0.4988, 0.523], ["Si", 0.4996, 0.8339, 0.5225], ["Si", 0.4991, 0.3315, 0.5232], ["Si", 0.6659, 0.6654, 0.5222], ["Si", 0.833, 0.0007, 0.522], ["Si", 0.6676, 0.167, 0.5228], ["Si", 0.833, 0.5, 0.523], ["Si", 0.0004, 0.833, 0.5224], ["Si", 0.9996, 0.3344, 0.523], ["C", 0.1667, 0.5, 0.5094], ["C", 0.3333, 0.8333, 0.5094], ["C", 0.1667, 1.0, 0.5094], ["C", 0.3333, 0.3333, 0.5094], ["C", 0.5, 0.6667, 0.5094], ["C", 0.5, 0.1667, 0.5094], ["C", 0.6667, 0.5, 0.5094], ["C", 0.8333, 0.8333, 0.5094], ["C", 0.6667, 1.0, 0.5094], ["C", 0.8333, 0.3333, 0.5094], ["C", 0.0, 0.6667, 0.5094], ["C", 0.0, 0.1667, 0.5094], ["Si", 0.1667, 0.5, 0.4697], ["Si", 0.3333, 0.8333, 0.4697], ["Si", 0.1667, 1.0, 0.4697], ["Si", 0.3333, 0.3333, 0.4697], ["Si", 0.5, 0.6667, 0.4697], ["Si", 0.5, 0.1667, 0.4697], ["Si", 0.6667, 0.5, 0.4697], ["Si", 0.8333, 0.8333, 0.4697], ["Si", 0.6667, 1.0, 0.4697], ["Si", 0.8333, 0.3333, 0.4697], ["Si", 0.0, 0.6667, 0.4697], ["Si", 0.0, 0.1667, 0.4697], ["C", 0.1667, 0.6667, 0.4564], ["C", 0.3333, 0.0, 0.4564], ["C", 0.1667, 0.1667, 0.4564], ["C", 0.3333, 0.5, 0.4564], ["C", 0.5, 0.8333, 0.4564], ["C", 0.5, 0.3333, 0.4564], ["C", 0.6667, 0.6667, 0.4564], ["C", 0.8333, 0.0, 0.4564], ["C", 0.6667, 0.1667, 0.4564], ["C", 0.8333, 0.5, 0.4564], ["C", 0.0, 0.8333, 0.4564], ["C", 0.0, 0.3333, 0.4564], ["Si", 0.1667, 0.6667, 0.4168], ["Si", 0.3333, 0.0, 0.4168], ["Si", 0.1667, 0.1667, 0.4168], ["Si", 0.3333, 0.5, 0.4168], ["Si", 0.5, 0.8333, 0.4168], ["Si", 0.5, 0.3333, 0.4168], ["Si", 0.6667, 0.6667, 0.4168], ["Si", 0.8333, 0.0, 0.4168], ["Si", 0.6667, 0.1667, 0.4168], ["Si", 0.8333, 0.5, 0.4168], ["Si", 0.0, 0.8333, 0.4168], ["Si", 0.0, 0.3333, 0.4168], ["C", 1.0, 0.5, 0.4037], ["C", 0.1667, 0.8333, 0.4037], ["C", 0.0, 0.0, 0.4037], ["C", 0.1667, 0.3333, 0.4037], ["C", 0.3333, 0.6667, 0.4037], ["C", 0.3333, 0.1667, 0.4037], ["C", 0.5, 0.5, 0.4037], ["C", 0.6667, 0.8333, 0.4037], ["C", 0.5, 1.0, 0.4037], ["C", 0.6667, 0.3333, 0.4037], ["C", 0.8333, 0.6667, 0.4037], ["C", 0.8333, 0.1667, 0.4037], ["Si", 1.0, 0.5, 0.3639], ["Si", 0.1667, 0.8333, 0.3639], ["Si", 0.0, 0.0, 0.3639], ["Si", 0.1667, 0.3333, 0.3639], ["Si", 0.3333, 0.6667, 0.3639], ["Si", 0.3333, 0.1667, 0.3639], ["Si", 0.5, 0.5, 0.3639], ["Si", 0.6667, 0.8333, 0.3639], ["Si", 0.5, 1.0, 0.3639], ["Si", 0.6667, 0.3333, 0.3639], ["Si", 0.8333, 0.6667, 0.3639], ["Si", 0.8333, 0.1667, 0.3639], ["C", 0.1667, 0.6667, 0.3507], ["C", 0.3333, 0.0, 0.3507], ["C", 0.1667, 0.1667, 0.3507], ["C", 0.3333, 0.5, 0.3507], ["C", 0.5, 0.8333, 0.3507], ["C", 0.5, 0.3333, 0.3507], ["C", 0.6667, 0.6667, 0.3507], ["C", 0.8333, 0.0, 0.3507], ["C", 0.6667, 0.1667, 0.3507], ["C", 0.8333, 0.5, 0.3507], ["C", 0.0, 0.8333, 0.3507], ["C", 0.0, 0.3333, 0.3507], ["H", 0.1667, 0.6667, 0.3282], ["H", 0.3333, 0.0, 0.3282], ["H", 0.1667, 0.1667, 0.3282], ["H", 0.3333, 0.5, 0.3282], ["H", 0.5, 0.8333, 0.3282], ["H", 0.5, 0.3333, 0.3282], ["H", 0.6667, 0.6667, 0.3282], ["H", 0.8333, 0.0, 0.3282], ["H", 0.6667, 0.1667, 0.3282], ["H", 0.8333, 0.5, 0.3282], ["H", 0.0, 0.8333, 0.3282], ["H", 0.0, 0.3333, 0.3282], ["Si", 0.9976, 0.4997, 0.0014], ["Si", 0.1598, 0.8342, 0.9986], ["Si", 0.004, 0.0025, 0.0016], ["Si", 0.1704, 0.3325, 0.9995], ["Si", 0.3304, 0.6663, 0.9993], ["Si", 0.3341, 0.1678, 0.0018], ["Si", 0.4977, 0.4971, 0.9996], ["Si", 0.674, 0.8355, 0.9979], ["Si", 0.4983, 0.9997, 0.9988], ["Si", 0.6669, 0.3335, 0.001], ["Si", 0.8301, 0.661, 0.0019], ["Si", 0.8349, 0.1691, 0.9993], ["C", 0.1659, 0.6694, 0.0122], ["C", 0.3312, 0.9977, 0.0123], ["C", 0.168, 0.1681, 0.0146], ["C", 0.3333, 0.502, 0.0128], ["C", 0.5023, 0.8333, 0.0107], ["C", 0.5017, 0.3342, 0.014], ["C", 0.6644, 0.6659, 0.0122], ["C", 0.835, 0.0024, 0.0125], ["C", 0.6655, 0.165, 0.0124], ["C", 0.8323, 0.4975, 0.0155], ["C", 0.9963, 0.8314, 0.0138], ["C", 0.0029, 0.3339, 0.0123], ["Si", 0.1665, 0.6676, 0.0525], ["Si", 0.3326, 0.9991, 0.0525], ["Si", 0.1668, 0.1673, 0.0534], ["Si", 0.3332, 0.5004, 0.0526], ["Si", 0.5008, 0.8332, 0.0519], ["Si", 0.5007, 0.3338, 0.0532], ["Si", 0.6656, 0.6664, 0.0525], ["Si", 0.8333, 0.0004, 0.0525], ["Si", 0.6662, 0.1661, 0.0525], ["Si", 0.8329, 0.4993, 0.0539], ["Si", 0.9996, 0.8327, 0.0531], ["Si", 0.0008, 0.3331, 0.0525], ["C", 0.1667, 0.5, 0.066], ["C", 0.3333, 0.8333, 0.066], ["C", 0.1667, 1.0, 0.066], ["C", 0.3333, 0.3333, 0.066], ["C", 0.5, 0.6667, 0.066], ["C", 0.5, 0.1667, 0.066], ["C", 0.6667, 0.5, 0.066], ["C", 0.8333, 0.8333, 0.066], ["C", 0.6667, 1.0, 0.066], ["C", 0.8333, 0.3333, 0.066], ["C", 0.0, 0.6667, 0.066], ["C", 0.0, 0.1667, 0.066], ["Si", 0.1667, 0.5, 0.1057], ["Si", 0.3333, 0.8333, 0.1057], ["Si", 0.1667, 1.0, 0.1057], ["Si", 0.3333, 0.3333, 0.1057], ["Si", 0.5, 0.6667, 0.1057], ["Si", 0.5, 0.1667, 0.1057], ["Si", 0.6667, 0.5, 0.1057], ["Si", 0.8333, 0.8333, 0.1057], ["Si", 0.6667, 1.0, 0.1057], ["Si", 0.8333, 0.3333, 0.1057], ["Si", 0.0, 0.6667, 0.1057], ["Si", 0.0, 0.1667, 0.1057], ["C", 0.1667, 0.6667, 0.119], ["C", 0.3333, 0.0, 0.119], ["C", 0.1667, 0.1667, 0.119], ["C", 0.3333, 0.5, 0.119], ["C", 0.5, 0.8333, 0.119], ["C", 0.5, 0.3333, 0.119], ["C", 0.6667, 0.6667, 0.119], ["C", 0.8333, 0.0, 0.119], ["C", 0.6667, 0.1667, 0.119], ["C", 0.8333, 0.5, 0.119], ["C", 0.0, 0.8333, 0.119], ["C", 0.0, 0.3333, 0.119], ["Si", 0.1667, 0.6667, 0.1586], ["Si", 0.3333, 0.0, 0.1586], ["Si", 0.1667, 0.1667, 0.1586], ["Si", 0.3333, 0.5, 0.1586], ["Si", 0.5, 0.8333, 0.1586], ["Si", 0.5, 0.3333, 0.1586], ["Si", 0.6667, 0.6667, 0.1586], ["Si", 0.8333, 0.0, 0.1586], ["Si", 0.6667, 0.1667, 0.1586], ["Si", 0.8333, 0.5, 0.1586], ["Si", 0.0, 0.8333, 0.1586], ["Si", 0.0, 0.3333, 0.1586], ["C", 1.0, 0.5, 0.1717], ["C", 0.1667, 0.8333, 0.1717], ["C", 0.0, 0.0, 0.1717], ["C", 0.1667, 0.3333, 0.1717], ["C", 0.3333, 0.6667, 0.1717], ["C", 0.3333, 0.1667, 0.1717], ["C", 0.5, 0.5, 0.1717], ["C", 0.6667, 0.8333, 0.1717], ["C", 0.5, 1.0, 0.1717], ["C", 0.6667, 0.3333, 0.1717], ["C", 0.8333, 0.6667, 0.1717], ["C", 0.8333, 0.1667, 0.1717], ["Si", 1.0, 0.5, 0.2115], ["Si", 0.1667, 0.8333, 0.2115], ["Si", 0.0, 0.0, 0.2115], ["Si", 0.1667, 0.3333, 0.2115], ["Si", 0.3333, 0.6667, 0.2115], ["Si", 0.3333, 0.1667, 0.2115], ["Si", 0.5, 0.5, 0.2115], ["Si", 0.6667, 0.8333, 0.2115], ["Si", 0.5, 1.0, 0.2115], ["Si", 0.6667, 0.3333, 0.2115], ["Si", 0.8333, 0.6667, 0.2115], ["Si", 0.8333, 0.1667, 0.2115], ["C", 0.1667, 0.6667, 0.2247], ["C", 0.3333, 0.0, 0.2247], ["C", 0.1667, 0.1667, 0.2247], ["C", 0.3333, 0.5, 0.2247], ["C", 0.5, 0.8333, 0.2247], ["C", 0.5, 0.3333, 0.2247], ["C", 0.6667, 0.6667, 0.2247], ["C", 0.8333, 0.0, 0.2247], ["C", 0.6667, 0.1667, 0.2247], ["C", 0.8333, 0.5, 0.2247], ["C", 0.0, 0.8333, 0.2247], ["C", 0.0, 0.3333, 0.2247], ["H", 0.1667, 0.6667, 0.2472], ["H", 0.3333, 0.0, 0.2472], ["H", 0.1667, 0.1667, 0.2472], ["H", 0.3333, 0.5, 0.2472], ["H", 0.5, 0.8333, 0.2472], ["H", 0.5, 0.3333, 0.2472], ["H", 0.6667, 0.6667, 0.2472], ["H", 0.8333, 0.0, 0.2472], ["H", 0.6667, 0.1667, 0.2472], ["H", 0.8333, 0.5, 0.2472], ["H", 0.0, 0.8333, 0.2472], ["H", 0.0, 0.3333, 0.2472], ["O", 0.8439, 0.971, 0.7849], ["Si", 0.4795, 0.454, 0.6428], ["Si", 0.5254, 0.7497, 0.8348], ["O", 0.1524, 0.0893, 0.785], ["Si", 0.24, 0.9823, 0.6321], ["O", 0.5219, 0.025, 0.6096], ["O", 0.3316, 0.5862, 0.7374], ["O", 0.3774, 0.5957, 0.9139], ["O", 0.6614, 0.7877, 0.9103], ["O", 0.3702, 0.9105, 0.7396], ["O", 0.1367, 0.3155, 0.6106], ["Si", 0.914, 0.5882, 0.6971], ["O", 0.6983, 0.835, 0.8307], ["O", 0.8736, 0.1099, 0.8317], ["Zr", 0.9852, 0.9871, 0.6777], ["Si", 0.3076, 0.1382, 0.9029], ["Si", 0.8854, 0.2508, 0.8169], ["O", 0.6124, 0.5908, 0.6597], ["O", 0.8391, 0.1804, 0.9653], ["Zr", 0.9432, 0.9263, 0.7555], ["O", 0.7701, 0.3937, 0.7735], ["O", 0.4765, 0.4712, 0.9653], ["O", 0.6157, 0.1041, 0.7663], ["O", 0.9409, 0.3158, 0.9158], ["O", 0.5444, 0.5335, 0.7222], ["Si", 0.7064, 0.2609, 0.7051], ["O", 0.2074, 0.6351, 0.6539], ["O", 0.3141, 0.6631, 0.9647], ["O", 0.9043, 0.8169, 0.9308], ["O", 0.4978, 0.7638, 0.6564], ["O", 0.1755, 0.8458, 0.6101], ["Zr", 0.2323, 0.7015, 0.7423], ["O", 0.8449, 0.6962, 0.7007], ["Si", 0.3103, 0.2241, 0.7755], ["O", 0.0289, 0.3903, 0.8294], ["O", 0.6792, 0.8306, 0.607], ["O", 0.8128, 0.2494, 0.7293], ["O", 0.4721, 0.5804, 0.8288], ["O", 0.5048, 0.562, 0.7757], ["O", 0.773, 0.4347, 0.7041], ["Si", 0.5033, 0.0197, 0.9309], ["O", 0.4279, 0.0961, 0.9168], ["Zr", 0.5595, 0.1778, 0.6411], ["Si", 0.9768, 0.4781, 0.907], ["Si", 0.4786, 0.0801, 0.747], ["O", 0.7621, 0.7497, 0.7475], ["O", 0.3743, 0.3203, 0.8035], ["O", 0.2139, 0.6935, 0.7832], ["O", 0.0233, 0.0079, 0.9678], ["Si", 0.3374, 0.3221, 0.9523], ["O", 0.3027, 0.1418, 0.871], ["O", 0.1829, 0.6716, 0.8393], ["O", 0.0104, 0.536, 0.6104], ["Si", 0.8238, 0.836, 0.6188], ["O", 0.0275, 0.8257, 0.777], ["O", 0.3407, 0.2923, 0.9198], ["O", 0.9142, 0.5561, 0.8215], ["Si", 0.3483, 0.6344, 0.642], ["O", 0.3442, 0.4831, 0.65], ["O", 0.6689, 0.0958, 0.9209], ["O", 0.7972, 0.8523, 0.6525], ["O", 0.8962, 0.2442, 0.7827], ["Si", 0.8292, 0.4964, 0.9547], ["O", 0.6918, 0.1968, 0.674], ["Si", 0.5042, 0.7456, 0.9002], ["Si", 0.4197, 0.5034, 0.7459], ["O", 0.9895, 0.3716, 0.6505], ["O", 0.4785, 0.3117, 0.6526], ["O", 0.8515, 0.5026, 0.9213], ["O", 0.6862, 0.3506, 0.9664], ["O", 0.4916, 0.7643, 0.8678], ["O", 0.3086, 0.3287, 0.7505], ["O", 0.6689, 0.3258, 0.6104], ["Si", 0.765, 0.4286, 0.8071], ["O", 0.3686, 0.0095, 0.6527], ["O", 0.1099, 0.952, 0.6542], ["O", 0.1378, 0.8407, 0.964], ["O", 0.3498, 0.6642, 0.6091], ["O", 0.4908, 0.9981, 0.9644], ["O", 0.8304, 0.6938, 0.6094], ["Si", 0.0391, 0.5381, 0.6439], ["O", 0.6481, 0.48, 0.8119], ["O", 0.3031, 0.1271, 0.6108], ["O", 0.4279, 0.8368, 0.9193], ["O", 0.9988, 0.146, 0.6562], ["Si", 0.0247, 0.5306, 0.8413], ["O", 0.6998, 0.8424, 0.9635], ["Si", 0.8354, 0.1641, 0.9315], ["O", 0.9752, 0.5006, 0.874], ["Si", 0.1066, 0.9348, 0.8033], ["O", 0.5451, 0.179, 0.7192], ["O", 0.3957, 0.1451, 0.7648], ["O", 0.6716, 0.7927, 0.6989], ["Si", 0.2932, 0.6615, 0.9317], ["O", 0.0528, 0.6372, 0.7179], ["Si", 0.701, 0.6796, 0.7179], ["Si", 0.5023, 0.4873, 0.8056], ["O", 0.1354, 0.6028, 0.9193], ["O", 0.9735, 0.4988, 0.9675], ["O", 0.8202, 0.6315, 0.9681], ["Si", 0.6313, 0.7462, 0.6664], ["O", 0.8537, 0.1719, 0.6106], ["O", 0.4388, 0.815, 0.8175], ["O", 0.9862, 0.9288, 0.8255], ["O", 0.1639, 0.0124, 0.9201], ["Si", 0.9951, 0.2486, 0.6316], ["Si", 0.7882, 0.8712, 0.9335], ["Si", 0.0648, 0.9195, 0.9449], ["O", 0.0174, 0.0183, 0.718], ["Si", 0.2707, 0.7767, 0.8131], ["O", 0.2382, 0.9124, 0.8141], ["Si", 0.8522, 0.9596, 0.8184], ["Si", 0.7755, 0.2484, 0.7626], ["O", 0.3369, 0.1844, 0.968], ["O", 0.1956, 0.3297, 0.9651], ["O", 0.7495, 0.2814, 0.8224], ["O", 0.9703, 0.9779, 0.6081], ["O", 0.5059, 0.4913, 0.6095], ["O", 0.8746, 0.0407, 0.9244], ["O", 0.9542, 0.5931, 0.6641]]}, "definitions": "The barrier for holes is the channel's valence edge less the insulator's, and that for electrons is the insulator's conduction edge less the channel's. By our own rule, the glass's valence edge passes over one filled level for every 20 anions, which in oxides usually puts it 0.2 to 0.7 eV under the highest, and with nitrogen can put it further. Its conduction edge passes over up to as many empty levels that are spread over fewer than ten atoms.", "run_times": ["r²SCAN and HSE06 on the channel's crystal (8 atoms): 8 s on 16 vCPUs (Intel Xeon).", "melt, quench and vibrations of the glass with PET-MAD, 6 runs (114 atoms): 2,374 to 2,482 s each on 4 vCPUs (AMD EPYC).", "r²SCAN relaxation of the glass in the DFT code, 6 runs (114 atoms): 124 to 277 s each on 16 vCPUs (AMD EPYC, Intel Xeon).", "levels of the glass in the DFT code, once with HSE06 and twice with dielectric-dependent PBE0, 6 runs (114 atoms): 188 to 464 s each on 16 vCPUs (AMD EPYC, Intel Xeon).", "melt and quench of the insulator on the channel with PET-MAD, 10 runs (288 atoms): 868 to 1,802 s each on 16 vCPUs (AMD EPYC, Intel Xeon).", "r²SCAN relaxation of the stack in the DFT code, 10 runs (384 atoms): 182 to 245 s each on 16 vCPUs (AMD EPYC)."]}